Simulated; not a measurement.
{"formula": "TlCoNbS3", "space_group": "P2_1/m", "property": "effective masses", "method": {"name": "r²SCAN without spin–orbit coupling or phonons, as the bare bands' conductivity masses, averaged over each edge's carriers at 300 K", "program": "The DFT code and BoltzTraP2 26.3.1", "known_error": "Our tests don't cover masses that fail their checks, or that are from a gap under 0.1 eV."}, "notes": ["Carrier masses, by BoltzTraP2 on the DFT code's bands in r²SCAN without spin–orbit coupling, whose gap is 0.05 eV. They are averaged over the carriers in all of a band edge's valleys at 300 K, with one relaxation time. The figures in these notes are only a guide, and aren't given as values.", "The remaining notes are on the crystal's structure and ground state.", "r²SCAN's large moments can open a gap in a chalcogenide or pnictide of Fe, Co or Ni that is really a metal, as FeSe is, though a real gap may also be over twice as wide.", "r²SCAN can choose the wrong magnetic order, or give one to a crystal that really has none.", "r²SCAN puts the magnetic metals Cr, Fe and Co too low in energy beside many of their compounds, so this crystal's energy above the hull may be too high."], "caution": "Some of these results are doubtful; see the notes after them.", "structure": {"cell": {"a": 8.001, "b": 3.51, "c": 9.89, "beta": 116.21}, "sites": [["Tl", "2e", 0.2977, 0.25, 0.2915], ["Co", "2e", 0.0812, 0.25, 0.6067], ["Nb", "2e", 0.707, 0.25, 0.1758], ["S", "2e", 0.083, 0.25, 0.8339], ["S", "2e", 0.5504, 0.25, 0.8821], ["S", "2e", 0.7685, 0.25, 0.4374]], "relaxed_in": "r²SCAN", "starting_structure": "a calculated one from the Alexandria database"}, "values": {"electron_mass_mₑ": null, "hole_mass_mₑ": null}, "ground_state": {"method": "r²SCAN", "program": "dft", "energy_above_hull_meV_per_atom": 34, "magnetic_order": "antiferromagnetic", "kind_of_order_is_decided_in_this_method": false}, "notes_on_the_results": {"notes": ["Electrons: 0.47 mₑ along b, 1.41 along a and 7.19 normal to the ab plane, with a harmonic mean of 1.01. Their density-of-states mass, with all bands and valleys, is 1.36 mₑ. At the edge's own wavevector, the next band of its spin lies 0.14 eV higher. Among the states within 0.1 eV of the edge, that vertical distance falls to about 0.07 eV.", "Holes: 0.94 mₑ along b, 4.48 at 4° from [101] and 15.4 at 9° from [10−1], with a harmonic mean of 2.22. Their density-of-states mass, with all bands and valleys, is 4.48 mₑ. At the edge's own wavevector, the next band of its spin lies 0.22 eV lower. Among the states within 0.1 eV of the edge, that vertical distance falls to about 0.04 eV.", "The magnetic cell is twice as large as the crystal's primitive cell. That folds the bands, so the next band can be the same one, brought from another wavevector.", "With a gap under 0.1 eV the masses are unsure, since a slight error in the levels could close it, or change a light mass greatly.", "The remaining notes are on the crystal's structure and ground state.", "The crystal's relaxation moved far from the starting structure.", "The magnetic order is undecided, since the lowest states are too close to rank with confidence."]}, "run_times": {"this_property": ["r²SCAN single point with band energies, 6 runs (24 atoms, 192 k-points, spin-polarised): from 48 s (bands at 1 k-point) to 4.0 min (bands at 320 k-points) on 16 vCPUs (Intel Xeon), summing to 14 min.", "BoltzTraP2, band interpolation and Boltzmann transport (24 atoms, 14 bands, 455 irreducible k-points): 5 s on 4 vCPUs (Intel Xeon).", "Together these used 3.9 vCPU-hours."]}}